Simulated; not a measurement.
{"formula": "CaVO2", "space_group": "R-3m", "property": "effective masses", "method": {"name": "r²SCAN+U without spin–orbit coupling or phonons, as the bare bands' conductivity masses, averaged over each edge's carriers at 300 K", "program": "The DFT code and BoltzTraP2 26.3.1"}, "notes": ["A carrier's mass is the harmonic mean over directions.", "The distance to the next band is the least at one k-point, among the states within 0.1 eV of the edge.", "The masses are averaged over magnetic domains.", "The moments are held in their order, which a real crystal may have lost at 300 K. Another order, even of nearly the same energy, can halve or double a heavy mass.", "The magnetic cell is 4 times as large as the crystal's primitive cell. That folds the bands, so the next band can be the same one, brought from another wavevector.", "These masses can depend strongly on the U, and with the same U two codes differed by a quarter in one of our tests. Real carriers in such a crystal may hop as small polarons, which are left out.", "The remaining notes are on the crystal's structure and ground state.", "In our tests on oxides, the gap in r²SCAN with a U missed measured ones by 0.5 eV on average, and was about as often too wide as too narrow.", "r²SCAN+U can choose the wrong magnetic order, or give one to a crystal that really has none."], "caution": "Some of these results are doubtful; see the notes after them.", "structure": {"cell": {"a": 3.23, "c": 15.419}, "sites": [["Ca", "3a", 0, 0, 0], ["V", "3b", 0, 0, 0.5], ["O", "6c", 0, 0, 0.2422]], "relaxed_in": "r²SCAN+U (U = 1 eV on V)", "starting_structure": "a calculated one from the Open Quantum Materials Database"}, "values": {"electron_mass_mₑ": 2.2, "electron_masses_by_direction_mₑ": {"in the ab plane": 2.5, "along c": 1.8}, "electron_density_of_states_mass_mₑ": 3.2, "effective_density_of_conduction_states_at_300_K_per_cm3": 1.4e+20, "distance_to_the_next_conduction_band_of_its_spin_eV": 0.07, "hole_mass_mₑ": 11, "hole_masses_by_direction_mₑ": {"in the ab plane": 8.6, "along c": 22}, "hole_density_of_states_mass_mₑ": 19, "effective_density_of_valence_states_at_300_K_per_cm3": 2e+21, "distance_to_the_next_valence_band_of_its_spin_eV": 0.0}, "ground_state": {"method": "r²SCAN+U", "program": "dft", "energy_above_hull_meV_per_atom": 26, "magnetic_order": "antiferromagnetic"}, "notes_on_the_results": {"notes": ["The remaining notes are on the crystal's structure and ground state.", "The lowest calculated mixture of competing phases rests on the fitted energy of V, with which that metal's compounds are usually off by 0.1 eV for each of its atoms, and seldom by over 0.3. Alloys and other metal-rich compounds of V are left out in r²SCAN+U, and one of them might lower the mixture.", "In rougher runs, whose k-points may differ, another magnetic order has nearly the lowest one's energy, and a gap in r²SCAN+U that is about 0.3 eV narrower.", "A non-collinear magnetic order, of which none was calculated, is likely to be lower.", "In its magnetic order, a distortion strains the crystal by up to 0.4% and shifts atoms by up to 0.03 Å, which is averaged out in the structure that is given."], "on_the_method": {"known_error": "We have no test on magnets or on bands as narrow as its holes', whose masses depend strongly on the functional and the U, and whose real carriers often hop as small polarons."}}, "run_times": {"this_property": ["r²SCAN+U single point with band energies, 6 runs (16 atoms, 256 k-points, spin-polarised): from 31 s (bands at 162 k-points) to 85 s (bands at 320 k-points) on 16 vCPUs, summing to 5.8 min.", "BoltzTraP2, band interpolation and Boltzmann transport (16 atoms, 14 bands, 690 irreducible k-points): 17 s on 4 vCPUs (Intel Xeon).", "Together these used 94 vCPU-minutes."]}}